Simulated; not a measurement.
{"formula": "Na2MnGaF7", "space_group": "P3_121", "property": "magnetic ground state among collinear orders", "method": {"name": "r²SCAN+U (U = 1.7 eV on Mn)", "program": "dft", "known_error": "On oxides and halides with a U in our tests, it told rightly whether a magnet has a net moment or is an antiferromagnet in 158 of 184, missed measured ordered moments by 0.3 μB on average, and gave an order to 10 of 11 that really have none. Its competing phases and elements may have used any of our builds. Put on one zero, their energies agreed within 0.13 meV per atom in nine of ten, but about one magnetic run in fifty ended in another state."}, "notes": ["The moments are spins alone, and a site's is that within a sphere whose radius is about 0.4 of its atom's shortest bond.", "In our tests on five chlorides and bromides, the gap in r²SCAN with a U was up to 1.5 eV too narrow. We have tested no fluoride, whose gap may be several eV too narrow."], "caution": "Some of these results are doubtful; see the notes after them.", "structure": {"cell": {"a": 7.363, "c": 18.105}, "sites": [["Na", "3a", 0.1616, 0, "1/3"], ["Na", "3b", 0.137, 0, "5/6"], ["Na", "6c", 0.1026, 0.4943, 0.8354], ["Mn", "6c", 0.166, 0.5066, 0.3262], ["Ga", "3a", 0.6687, 0, "1/3"], ["Ga", "3b", 0.6849, 0, "5/6"], ["F", "6c", 0.0422, 0.6183, 0.9536], ["F", "6c", 0.0501, 0.2354, 0.0303], ["F", "6c", 0.0556, 0.205, 0.5501], ["F", "6c", 0.087, 0.7106, 0.5661], ["F", "6c", 0.1498, 0.5692, 0.2145], ["F", "6c", 0.1872, 0.5738, 0.6934], ["F", "6c", 0.2015, 0.4199, 0.4319]], "relaxed_in": "r²SCAN+U (U = 1.7 eV on Mn)", "starting_structure": "a measured one from the Crystallography Open Database"}, "values": {"magnetic_order": "antiferromagnetic", "kind_of_order_is_decided_in_this_method": true, "net_moment_μB_per_formula_unit": 0.0, "site_moments_μB": {"Mn": [4.22, -4.22]}, "list_of_orders": [{"order": "spins opposed in all of the Mn–Mn pairs at 3.69 Å and none at 6.15 Å", "energy_meV_per_magnetic_atom": -5.1}, {"order": "the ground state's order (spins opposed in all of the Mn–Mn pairs at 3.69 Å and 1/3 at 6.15 Å)", "energy_meV_per_magnetic_atom": -5.0}, {"order": "spins opposed in all of the Mn–Mn pairs at 3.69 Å and all at 6.15 Å", "energy_meV_per_magnetic_atom": -4.9}, {"order": "spins opposed in 2/3 of the Mn–Mn pairs at 3.69 Å and 1/3 at 6.15 Å", "energy_meV_per_magnetic_atom": -3.4}, {"order": "parallel spins", "energy_meV_per_magnetic_atom": 0}]}, "ground_state": {"method": "r²SCAN+U", "program": "dft", "energy_above_hull_meV_per_atom": 15}, "notes_on_the_results": {"notes": ["By their coarse meshes of k-points, the list's energies can be several meV off.", "Spins are opposed in all of the Mn–Mn pairs at 3.69 Å.", "This is the lowest state found from 16 collinear starts. The list's distances and energies, per Mn, are from rougher runs with fewer k-points, on the structure relaxed from parallel spins. With the full k-points, and relaxed only where that promised a gain, this state lies 5.0 meV per Mn below parallel spins. Relaxing this order promised next to no gain, so its structure is the one to which the parallel start relaxed. The order that is lowest in the list has no final run to set against this one, so the pattern of the opposed spins is in doubt. In rougher runs, whose k-points may differ, another magnetic order lies only 1.6 meV per Mn above the one that is given, and has a gap in r²SCAN+U that is about 0.4 eV narrower. The list leaves out further states, from −3.4 up."]}}